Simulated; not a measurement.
{"formula": "Sr2CuTeO6", "space_group": "I4/m", "property": "magnetic ordering temperature, exchange couplings and magnons", "method": {"name": "r²SCAN fit to collinear orders' energies, with a classical Monte Carlo", "program": "The DFT code and UppASD 6.0.2", "known_error": "On insulators in our tests, it came within a quarter of the measured ordering temperature for 8 of 17, and was mostly too high."}, "notes": ["The couplings are from the energies of collinear orders, with the relaxed crystal held. 14 runs were made, in cells of up to 40 atoms. The k-meshes have 18 to 48 points.", "The Curie–Weiss temperature is much rougher than an ordering temperature, and can have the wrong sign where couplings compete.", "With the same couplings, quantum spins S would have mean-field and Curie–Weiss temperatures (S + 1)/S times as large as these classical ones.", "The values leave out spin–orbit coupling.", "The remaining notes are on the crystal's structure and ground state.", "r²SCAN can choose the wrong magnetic order, or give one to a crystal that really has none."], "caution": "Some of these results are doubtful; see the notes after them.", "structure": {"cell": {"a": 5.418, "c": 8.555}, "sites": [["Sr", "4d", 0, 0.5, 0.25], ["Cu", "2a", 0, 0, 0], ["Te", "2b", 0, 0, 0.5], ["O", "4e", 0, 0, 0.2759], ["O", "8h", 0.2013, 0.3035, 0]], "relaxed_in": "r²SCAN", "starting_structure": "a measured one from the Crystallography Open Database"}, "values": {"neel_temperature_K": null}, "measured": ["The measured magnetic order is antiferromagnetic, in a Néel pattern, by neutron diffraction, at low temperature (quoted by Babkevich et al., arXiv:1605.09714, 2016).", "The measured Néel temperature is about 29 K, by neutron diffraction (quoted by Babkevich et al., arXiv:1605.09714, 2016).", "The measured Weiss temperature is −80 K (quoted by Mustonen et al., arXiv:1812.05619, 2018).", "A real order can be non-collinear, or repeat over a longer distance than any of the few arrangements that are calculated.", "A measured Weiss temperature is the intercept of a fit, and depends on the range that is fitted and on the crystal field as well as on the exchange."], "ground_state": {"method": "r²SCAN", "program": "dft", "energy_above_hull_meV_per_atom": 0, "magnetic_order": "antiferromagnetic"}, "notes_on_the_results": {"notes": ["This fit gave KCuF₃ five times its measured temperature, so with spins on Cu none of the figures below is given as a value.", "They are fitted to E = −Σ J e·e over pairs of unit vectors, so a positive J favours parallel spins. There are 4 couplings, out to 8.6 Å, which take in those of longer bonds. The fit misses the energies by 0.11 meV per spin, where those energies span 11 meV per spin. The spins are Cu 1.0 μB, by the orders' net moments.", "The chief couplings in meV, each with the first atom's number of such neighbours and how their spins lie: Cu–Cu −1.51 (4 at 5.42 Å, opposed), +1.14 (8 at 5.74 Å, half opposed), −0.40 (4 at 7.66 Å, parallel), −0.11 (2 at 8.56 Å, parallel).", "All of one atom's couplings add up to: Cu +4.20 meV. In such a sum each counts as positive where it favours this order. In the model, parallel spins lie 1.5 meV per spin above this order, with the structure held.", "Cooled in UppASD, the model ends in a spiral or canted state, 0.23 meV per spin below this order. That gain is 10.0% of the cooled state's energy. In that state the Cu–Cu pairs at 5.42 Å that are opposed in this order have a mean cosine of −0.50, and the Cu–Cu pairs at 5.74 Å that are opposed in this order have a mean cosine of −0.50.", "In a classical Monte Carlo (UppASD) the cooled state orders at 6.4 K, against 18 K in mean field. That state isn't the collinear order that was calculated. The Curie–Weiss temperature is +4.8 K.", "The remaining notes are on the crystal's structure and ground state.", "Without a U, the gap in r²SCAN of a compound with moments on an open d shell can be several times too narrow."]}, "run_times": {"this_property": ["r²SCAN single point, 6 runs (spin-polarised): from 7 s (20 atoms, 36 k-points) to 72 s (40 atoms, 18 k-points) on 4 vCPUs, summing to 2.9 min.", "r²SCAN single point, 8 runs (spin-polarised): from 11 s (40 atoms, 3×3×3 k-mesh) to 31 s (40 atoms, 24 k-points) on 16 vCPUs, summing to 2.3 min.", "UppASD, classical Heisenberg Monte Carlo temperature scan with the model's ground state (2 spins and 18 couplings per cell, supercells of some thousands of spins): 28 s on 16 vCPUs (Intel Xeon).", "Together these used 56 vCPU-minutes."]}}